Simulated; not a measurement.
{"formula": "BaSrS2", "space_group": "P4/nmm", "property": "relaxed structure and formation energy", "method": {"name": "r²SCAN+rVV10", "program": "dft", "known_error": "On compounds with a large volume per atom in our tests, it missed measured formation enthalpies by 0.06 eV per atom and volumes by 1.7% on average. Its competing phases and elements may have used one too. Put on one zero, their energies agreed within 0.13 meV per atom in nine of ten, but about one magnetic run in fifty ended in another state."}, "notes": ["A learned potential took the relaxation's first steps, and DFT finished it. No distortion of lower symmetry was looked for, except any that an order of spins or orbitals brings, so the crystal may be unstable against one.", "The hull is built from a list of measured and predicted phases of these elements, in the same method. Most of those were relaxed by a learned potential and then loosely by DFT, which in a few left the potential's cell as it was.", "A label such as S1 counts that element's sites, in the structure's order.", "The formation energy is relative to bcc Ba, fcc Sr (ferromagnetic in r²SCAN+rVV10, unlike the real metal; the moments lower that metal by about 8 meV per Sr atom) and orthorhombic S₈.", "The gap in r²SCAN+rVV10 is typically 20 to 30% too narrow, by our tests."], "caution": "Some of these results are doubtful; see the notes after them.", "values": {"formation_energy_eV_per_atom": -2.444, "energy_above_hull_meV_per_atom": 25, "cohesive_energy_eV_per_atom": 5.03, "band_gap_eV": 2.57, "gap_is_direct": true, "least_direct_gap_eV": 2.57, "density_g_per_cm3": 3.99, "volume_Å3_per_atom": 30.06, "magnetic_order": "none", "dimensions_of_bonding": 3, "is_polar": false, "nearest_neighbours_Å": {"Sr–S": 2.97, "Ba–S": 3.11}, "neighbours": {"Ba": "6 S (4 at 3.11, 1 at 3.13 and 1 at 3.25 Å) [BaS₆ octahedron]", "Sr": "6 S (1 at 2.97, 1 at 3.05 and 4 at 3.11 Å) [SrS₆ octahedron]", "S1": "5 Sr (1 at 2.97 and 4 at 3.11 Å) and 1 Ba at 3.13 Å", "S2": "1 Sr at 3.05 Å and 5 Ba (4 at 3.11 and 1 at 3.25 Å)"}, "lowest_mixture_of_other_formulas": [{"formula": "BaS", "space_group": "Fm-3m", "share_of_atoms": 0.5, "formation_energy_eV_per_atom": -2.448, "structure_is_from": "the Materials Project"}, {"formula": "SrS", "space_group": "Fm-3m", "share_of_atoms": 0.5, "formation_energy_eV_per_atom": -2.489, "structure_is_from": "the Materials Project"}], "energy_above_that_mixture_meV_per_atom": 25}, "structure": {"origin_choice": 2, "cell": {"a": 4.404, "c": 12.399}, "sites": [["Ba", "2c", 0.25, 0.25, 0.1291], ["Sr", "2c", 0.25, 0.25, 0.6209], ["S", "2c", 0.25, 0.25, 0.3815], ["S", "2c", 0.25, 0.25, 0.8672]], "relaxed_in": "r²SCAN+rVV10", "before_relaxation": {"source": "a calculated one from the Open Quantum Materials Database", "space_group": "P4/nmm", "origin_choice": 2, "cell": {"a": 4.438, "c": 12.481}, "sites": [["Ba", "2c", 0.25, 0.25, 0.1292], ["Sr", "2c", 0.25, 0.25, 0.6205], ["S", "2c", 0.25, 0.25, 0.3816], ["S", "2c", 0.25, 0.25, 0.8667]]}}, "notes_on_the_results": {"notes": ["Through its 6 S, Ba shares edges with 8 Ba and 4 Sr, and corners with 4 Ba (Ba–S–Ba 178°) and 2 Sr. Through its 6 S, Sr shares edges with 4 Ba and 8 Sr, and corners with 2 Ba and 4 Sr (Sr–S–Sr 179°).", "Another structure of this formula, one from Alexandria in space group R-3m, lies 12 meV per atom below the crystal. That structure has a formation energy of −2.456 eV per atom and 29.8 Å³ per atom, and is listed with 4 atoms in its primitive cell. On its own mesh of k-points, that structure's gap is 2.6 eV in r²SCAN+rVV10.", "No moments survive from a start with parallel spins.", "The band gap is direct, at Γ."]}, "run_times": {"relaxation_and_ground_state": ["The learned potential PET-MAD, first guess at the structure, which DFT may not use (8 atoms): 17 s on 4 vCPUs (AMD EPYC).", "r²SCAN+rVV10 single point, 2 runs (8 atoms): 10 s (144 k-points) and 11 s (36 k-points, spin-polarised) on 4 vCPUs (AMD EPYC).", "r²SCAN+rVV10 relaxation (8 atoms, 36 k-points, 4 steps): 12 s on 4 vCPUs (AMD EPYC).", "r²SCAN+rVV10 single point with band energies, 3 runs (8 atoms, 36 k-points): from 7 s (bands at 10 k-points) to 12 s (bands at 40 k-points) on 4 vCPUs (AMD EPYC), summing to 27 s.", "Together these used 5.1 vCPU-minutes."]}}